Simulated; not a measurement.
{"formula": "Ag2AuIn", "space_group": "I-4m2", "property": "Bader charges", "method": {"name": "r²SCAN, with Bader's analysis of the density", "program": "our DFT code", "known_error": "In our tests on over 100 crystals, our DFT code's and VASP's mean charges of an element differed by 0.01 e in the median, and by about 0.3 e at most, in perchlorates, where our DFT code's match a calculation with all the electrons."}, "notes": ["A Bader charge is not an oxidation state: in a salt it's usually smaller, and in an alloy it also counts how the atoms share the space.", "Our own script averages the atoms' charges, and gives any maximum of the density on a bond between two like atoms of a non-metal or metalloid to those atoms.", "Electrons between the atoms, as in an electride, count as an atom's unless the density has a maximum there.", "The values leave out spin–orbit coupling."], "values": {"mean_charges_e": {"Ag": -0.01, "Au": -0.61, "In": 0.63}, "mean_basin_volumes_Å3": {"Ag": 17.4, "Au": 21.4, "In": 17.2}}, "structure": {"cell": {"a": 4.292, "c": 7.965}, "sites": [["Ag", "2a", 0, 0, 0], ["Ag", "2c", 0, 0.5, 0.25], ["Au", "2b", 0, 0, 0.5], ["In", "2d", 0, 0.5, 0.75]], "relaxed_in": "r²SCAN", "starting_structure": "a calculated one from the Alexandria database"}, "ground_state": {"method": "r²SCAN", "program": "our DFT code", "energy_above_hull_meV_per_atom": 28, "magnetic_order": "none"}, "run_times": {"this_property": ["Our DFT code, r²SCAN single point with Bader charges (4 atoms, 15×15×15 k-mesh): 55 s on 4 vCPUs (Intel Xeon)."]}}